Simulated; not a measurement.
{"formula": "CaTiMo(PO4)3", "space_group": "R3c", "property": "band gap and magnetic moments under pressure", "method": {"name": "r²SCAN+U (U = 1.4 eV on Ti and 2.7 eV on Mo), from cells of slightly less and more volume with the shape and atoms relaxed, at 0 K", "program": "dft", "known_error": "In our tests of r²SCAN on nine mostly stiff crystals without moments, the gap's dE/d ln V was on average 1.0 eV from the measured one and its dE/dP 7 meV per GPa, though a soft crystal's error per GPa can be many times that, and those tests say nothing of a magnet's slopes."}, "notes": ["The remaining notes are on the crystal's structure and ground state.", "The gap in r²SCAN+U may be too narrow, but a U on Mo or W can also open a gap in a crystal that is really a metal.", "r²SCAN+U can choose the wrong magnetic order, or give one to a crystal that really has none."], "caution": "Some of these results are doubtful; see the notes after them.", "structure": {"cell": {"a": 8.699, "c": 21.912}, "sites": [["Ca", "6a", 0, 0, -0.0012], ["Ti", "6a", 0, 0, 0.1483], ["Mo", "6a", 0, 0, 0.3562], ["P", "18b", 0.0093, 0.2969, 0.2509], ["O", "18b", 0.0079, 0.1904, 0.9176], ["O", "18b", 0.0149, 0.1945, 0.1933], ["O", "18b", 0.1329, 0.4643, 0.9755], ["O", "18b", 0.1812, 0.4801, 0.2496]], "relaxed_in": "r²SCAN+U (U = 1.4 eV on Ti and 2.7 eV on Mo)", "starting_structure": "a calculated one from the Materials Project"}, "values": {"gap_slope_with_pressure_meV_per_GPa": null, "gap_slope_with_log_volume_eV": null, "least_direct_gap_slope_with_log_volume_eV": null, "log_moment_slope_with_log_volume": 0.07, "hydrostatic_bulk_modulus_GPa": 126}, "ground_state": {"method": "r²SCAN+U", "program": "dft", "energy_above_hull_meV_per_atom": 13, "band_gap_eV": 1.33, "magnetic_order": "antiferromagnetic"}, "notes_on_the_results": {"notes": ["With 2% less and more volume (steps of 0.02 in ln V), and the shape and atoms relaxed, in the same magnetic order, the pressure changes by +2.62 and −2.44 GPa, which is a bulk modulus of 126 GPa. Each 1% of volume changes a by 0.30% and c by 0.40%.", "The r²SCAN+U gap changes by −7 meV when squeezed and by +16 meV when stretched. Those make no single slope. The squeezed side alone gives a dE/d ln V of 0.35 eV and the stretched side 0.80, and neither counts as a result.", "The least direct gap changes by −3 meV when squeezed and by +13 meV when stretched. Those make no single slope. The squeezed side alone gives a dE/d ln V of 0.16 eV and the stretched side 0.67, and neither counts as a result.", "The integral of the spin density's size, which is 0.17 μB per atom, changes by −0.13% when squeezed and by +0.14% when stretched, so d ln m/d ln V is 0.07."]}, "run_times": {"this_property": ["r²SCAN+U relaxation in a fixed cell, 5 runs (36 atoms, 108 k-points, spin-polarised): from 1.7 min (5 steps) to 3.0 min (7 steps) on 16 vCPUs (AMD EPYC), summing to 11 min.", "r²SCAN+U single point with band energies, 3 runs (36 atoms, 108 k-points, bands at 33 k-points, spin-polarised): 65 to 83 s each on 16 vCPUs (AMD EPYC), summing to 3.7 min.", "Together these used 4.0 vCPU-hours."]}}